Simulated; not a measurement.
{"formula": "Y2Ru2Si2C", "space_group": "C2/m", "property": "surface energy and work function", "of": {"face": "(1 0 0)", "termination": "half a plane of C, with Y at 0.53 Å beneath it as cut"}, "method": {"name": "r²SCAN on a slab", "program": "dft", "known_error": "In our r²SCAN tests, work functions were 0.2 eV too low on average and up to 0.7 (37 faces of 16 crystals), and five elements' mean surface energies within 21% of measurement; compounds' are untested."}, "notes": ["The surface stress is rough: in our test on one face of a metal, it went from 0.8 to 1.9 N/m with the mesh and the thickness.", "The cut leaves half of one plane on each side, and a face that ends in a whole plane can have very different values.", "The slab is bare and stoichiometric. A learned potential (PET-OMat) chose its cut and starting positions, from which r²SCAN relaxed it. A reconstruction may have been missed, and no other thickness was tried."], "values": {"surface_energy_J_per_m2": 1.9, "work_function_eV": 2.93, "tensile_surface_stress_averaged_over_directions_N_per_m": 1.4, "outer_atoms_move_out_from_slab_middle_A": {"C": -0.34}}, "structure": {"cell": {"a": 10.899, "b": 4.033, "c": 6.868, "beta": 128.9}, "sites": [["Y", "4i", 0.4371, 0, 0.1711], ["Ru", "4i", 0.2048, 0, 0.3085], ["Si", "4i", 0.1545, 0, 0.6058], ["C", "2a", 0, 0, 0]], "relaxed_in": "r²SCAN", "starting_structure": "a calculated one, made by putting other elements into a structure from the Materials Project or the Crystallography Open Database and relaxing it with the learned potential PET-OMat", "slab": {"atoms": 56, "thickness_A": 17.0, "surface_cell": {"a": 4.03, "b": 13.74, "gamma": 90.0}}}, "ground_state": {"method": "r²SCAN", "program": "dft", "energy_above_hull_meV_per_atom": 0, "magnetic_order": "none"}, "notes_on_the_results": {"notes": ["The cut breaks 21.7 Y–Ru (3.16 to 3.24 Å), 14.4 Y–Si (3.12 Å), 7.2 Y–C (2.63 Å), 3.6 Ru–C (1.88 Å) and 3.6 Y–Y (3.38 Å) bonds per nm², for the two new faces together.", "Another cut of this face gives 1.93 J/m², as the mean of its two sides."]}, "run_times": {"this_property": ["The learned potential PET-OMat, first guess at the structure, which DFT may not use (7 atoms): 11 s on 4 vCPUs (AMD EPYC).", "The learned potential PET-OMat, screening and relaxations of candidate slabs, 3 runs (at most 112 atoms): from 33 s (1 face) to 3.8 min (14 faces) on 16 vCPUs, summing to 5.0 min.", "r²SCAN relaxation in a fixed cell, 5 runs (cell with vacuum): from 55 s (21 atoms, 81 k-points, 6 steps) to 1.8 min (56 atoms, 27 k-points, 6 steps) on 16 vCPUs (Intel Xeon), summing to 6.5 min.", "r²SCAN single point, 10 runs: from 50 s (21 atoms, 196 k-points, cell with vacuum) to 2.5 min (56 atoms, 56 k-points, cell with vacuum) on 16 vCPUs (Intel Xeon), summing to 12 min.", "Together these used 6.2 vCPU-hours.", "These runs were for 5 cuts of its faces together."]}}